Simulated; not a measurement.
{"material": "amorphous Zr₈₀Hf₂₀ oxide", "family": "amorphous high-κ oxides", "design": {"base": "Zr", "second": "Hf", "second_percent": 20, "third": null, "third_percent": 0, "fourth": null, "fourth_percent": 0, "nitrogen": 0}, "nominal_atomic_percent": {"Hf": 6.67, "O": 66.67, "Zr": 26.67}, "method": "One cell of this glass, which learned potentials quenched from the melt and DFT then relaxed. One cell's values scatter about the glass's. Springs kept the hot anions from pairing. So fast a quench leaves more disorder than a real glass has, and the composition may really crystallise or unmix. VASP then calculated the cells in r²SCAN+rVV10 at one k-point, without spin. A cell counts as relaxed if no force is over 0.15 eV/Å. A learned potential proposes how the ions follow a strain or a field, and directions in which it slides are pinned. That can leave one cell's modulus a fifth too high. The moduli are Voigt's averages, an upper bound. Neighbours are counted within 1.32 times the cation's usual distance to its three nearest anions, and their means are over the cations. The mean bond length averages each kind of bond's median. The formation energy is from the elements' crystals and molecules, whose runs had their own cutoff and k-meshes, with no correction. The electrons' responses are plain r²SCAN's. The spectrum is of independent electrons on a finer mesh, with the empty bands raised by HSE06's shift. Tauc's line is fitted where α is 30,000 to 200,000 per cm, and no gap is given where it ends well below the cells' lowest transitions. The index is at 633 nm, from ε∞ in a finite field, with that spectrum's dispersion.", "check_against_measurements": {"summary": "Against measurements on dense films and bulk glasses of oxides and oxynitrides, this method's mean error, and its root-mean-square error in a change, were: density 1% low and 5% (45 cases); Young's modulus 18% low and 21% (29 cases); index 1% high and 3% (34 cases); dielectric constant κ 3% low and 37% (76 cases); Tauc gap 13% low and 23% (31 cases, and 1 with no value). Over amorphous materials of all sorts, they were 1% high and 2% for 50 bond lengths, and 1% high and 13% for 53 coordination numbers. No formation energy or thermal conductivity was compared.", "properties": {"density": {"bar": "met", "least_change_taken_as_resolved": "12%"}, "Young's modulus": {"bar": "missed, with an error in a change of 21% (23% among films), against a bar of 11% and 64% for predicting no change", "least_change_taken_as_resolved": "26%"}, "refractive index": {"bar": "missed, with an error in a change of 4.1% among films, against a bar of 3.5% and 19% for predicting no change", "least_change_taken_as_resolved": "7%"}, "dielectric constant κ": {"bar": "missed, with an error in a change of 37% (45% among films), against a bar of 15% and 90% for predicting no change", "least_change_taken_as_resolved": "57%"}, "Tauc gap": {"bar": "missed, with an error in a change of 23%, against a bar of 9% and 39% for predicting no change", "least_change_taken_as_resolved": "26%"}, "mean bond length": {"bar": "missed, with an error in a change of 2.7% among films, against a bar of 2% and 22% for predicting no change", "least_change_taken_as_resolved": "4%"}, "mean coordination number": {"bar": "missed, with an error in a change of 13% (15% among films), against a bar of 10% and 69% for predicting no change", "least_change_taken_as_resolved": "17%"}}}, "known_limit": "In the comparison with measurements, five of nine films with much La or Zr had a calculated κ of 1.6 to 1.8 times the measured one, though two of LaLuO₃ had a third too little. So a rise in κ that comes from adding either may not be real.", "atoms_in_the_cell": {"Hf": 7, "O": 68, "Zr": 27}, "density_g_per_cm3": 6.169, "youngs_modulus_gpa": 110.454, "mean_coordination": 6.382, "mean_bond_length_angstrom": 2.124, "formation_energy_ev_per_atom": -3.662, "bulk_modulus_gpa": 106.229, "shear_modulus_gpa": 41.627, "failures": [], "structure_from_the_learned_potential": {"cubic_cell_side_angstrom": 10.944, "positions_angstrom": {"Hf": [[0.079, 6.592, 6.444], [6.939, 2.959, 4.069], [8.685, 6.584, 3.79], [5.998, 10.834, 3.494], [4.264, 2.572, 1.37], [8.209, 1.285, 1.066], [10.08, 1.423, 4.21]], "O": [[5.255, 7.127, 1.22], [0.227, 9.324, 0.871], [7.553, 1.118, 3.031], [10.06, 1.163, 10.864], [2.216, 9.45, 3.343], [10.317, 6.145, 2.604], [6.058, 10.912, 7.704], [6.684, 5.095, 0.883], [7.782, 2.672, 7.349], [6.642, 6.786, 4.135], [1.038, 2.006, 4.039], [7.854, 4.723, 3.078], [9.924, 1.99, 2.289], [6.891, 8.16, 7.438], [9.283, 8.504, 3.788], [6.367, 9.637, 4.979], [9.621, 10.935, 8.24], [3.687, 5.748, 2.635], [6.179, 4.058, 5.421], [1.945, 7.227, 6.776], [8.501, 3.24, 0.557], [9.999, 3.443, 8.58], [6.082, 1.564, 0.685], [2.095, 5.265, 9.168], [4.266, 0.833, 2.756], [1.703, 7.216, 2.063], [5.212, 6.104, 6.694], [6.22, 9.868, 10.229], [0.856, 10.151, 6.405], [4.14, 4.067, 0.053], [5.962, 1.394, 5.141], [5.45, 3.502, 2.74], [8.836, 2.942, 4.815], [8.451, 10.232, 0.867], [8.122, 7.087, 1.695], [7.61, 1.319, 9.559], [4.163, 8.474, 6.937], [3.336, 9.17, 0.75], [4.528, 4.839, 8.713], [2.316, 3.278, 1.895], [1.006, 10.556, 9.435], [10.849, 10.511, 3.773], [3.966, 10.376, 9.159], [6.709, 7.256, 9.856], [8.901, 0.216, 5.611], [0.135, 4.488, 0.775], [8.911, 8.521, 9.894], [6.635, 4.339, 9.416], [1.276, 2.874, 9.953], [8.007, 5.249, 7.47], [1.44, 4.811, 4.359], [9.541, 5.646, 5.328], [10.545, 6.504, 8.425], [6.038, 9.424, 2.144], [2.371, 1.741, 7.548], [0.393, 4.615, 6.825], [3.365, 10.671, 5.36], [3.682, 1.534, 10.533], [4.156, 7.265, 9.39], [10.831, 2.113, 6.278], [3.034, 4.227, 6.963], [9.073, 5.47, 10.145], [0.609, 7.998, 4.862], [4.038, 7.939, 4.354], [4.943, 2.351, 8.116], [9.48, 7.999, 6.752], [1.798, 0.75, 1.44], [3.342, 2.226, 4.996]], "Zr": [[5.364, 8.773, 8.735], [5.357, 5.694, 10.421], [0.202, 4.828, 9.56], [5.772, 7.887, 5.654], [4.347, 1.232, 6.388], [10.039, 10.111, 10.359], [1.727, 3.335, 5.72], [6.056, 4.356, 7.363], [2.54, 8.79, 5.473], [3.446, 6.293, 7.731], [5.525, 0.818, 9.717], [9.396, 3.911, 6.538], [1.64, 5.178, 2.481], [5.815, 5.578, 2.603], [8.238, 3.304, 9.513], [8.919, 5.189, 1.193], [0.577, 2.324, 0.92], [3.112, 3.328, 9.025], [0.613, 0.681, 7.686], [9.991, 9.457, 5.473], [3.61, 7.918, 2.276], [2.439, 0.62, 3.576], [0.275, 8.608, 2.704], [8.466, 7.099, 8.543], [7.888, 0.672, 7.4], [7.136, 8.568, 0.663], [2.593, 10.613, 10.702]]}}, "structure_relaxed_by_dft": {"cubic_cell_side_angstrom": 10.892, "positions_angstrom": {"Hf": [[0.117, 6.55, 6.365], [6.873, 2.948, 4.038], [8.697, 6.558, 3.733], [5.906, 10.765, 3.58], [4.188, 2.531, 1.381], [8.104, 1.229, 1.063], [10.04, 1.471, 4.178]], "O": [[5.276, 7.103, 1.253], [0.386, 9.429, 0.782], [7.409, 1.112, 3.016], [9.964, 1.181, 10.749], [2.27, 9.434, 3.335], [10.273, 5.896, 2.603], [5.902, 10.826, 7.658], [6.652, 5.049, 0.909], [7.704, 2.62, 7.269], [6.668, 6.775, 4.128], [1.008, 2.164, 3.927], [7.792, 4.688, 3.09], [9.814, 1.929, 2.241], [6.896, 8.151, 7.436], [9.373, 8.484, 3.716], [6.475, 9.605, 5.051], [9.524, 10.844, 8.099], [3.644, 5.751, 2.615], [6.047, 4.056, 5.356], [1.925, 7.256, 6.824], [8.378, 3.17, 0.536], [9.943, 3.291, 8.498], [6.01, 1.55, 0.672], [2.09, 5.209, 9.127], [4.228, 0.846, 2.768], [1.659, 7.229, 2.075], [5.232, 6.105, 6.712], [6.183, 9.797, 10.226], [0.915, 10.193, 6.369], [4.107, 4.017, 0.037], [5.971, 1.383, 5.214], [5.383, 3.482, 2.718], [8.768, 2.944, 4.771], [8.463, 10.145, 0.888], [8.15, 7.029, 1.688], [7.527, 1.22, 9.467], [4.155, 8.433, 6.935], [3.352, 9.115, 0.766], [4.521, 4.818, 8.685], [2.273, 3.339, 1.872], [0.972, 10.525, 9.326], [0.052, 10.556, 3.776], [3.895, 10.287, 9.175], [6.681, 7.201, 9.825], [8.881, 0.231, 5.508], [0.089, 4.41, 0.691], [8.899, 8.441, 9.864], [6.615, 4.292, 9.378], [1.247, 2.79, 9.86], [7.968, 5.195, 7.413], [1.447, 4.961, 4.441], [9.528, 5.592, 5.284], [10.497, 6.486, 8.351], [6.036, 9.383, 2.207], [2.375, 1.746, 7.493], [0.409, 4.584, 6.893], [3.488, 10.605, 5.305], [3.604, 1.508, 10.496], [4.117, 7.213, 9.39], [10.797, 2.144, 6.178], [3.095, 4.226, 6.897], [9.03, 5.379, 10.04], [0.669, 7.995, 4.837], [4.069, 7.912, 4.369], [4.919, 2.336, 8.13], [9.454, 7.951, 6.662], [1.82, 0.809, 1.48], [3.286, 2.19, 4.963]], "Zr": [[5.324, 8.715, 8.723], [5.34, 5.651, 10.385], [0.177, 4.765, 9.407], [5.79, 7.85, 5.646], [4.301, 1.224, 6.415], [9.972, 10.084, 10.236], [1.736, 3.384, 5.675], [6.004, 4.312, 7.318], [2.564, 8.778, 5.5], [3.426, 6.262, 7.712], [5.438, 0.781, 9.691], [9.338, 3.876, 6.487], [1.556, 5.196, 2.498], [5.779, 5.547, 2.632], [8.176, 3.189, 9.432], [8.857, 5.089, 1.158], [0.531, 2.334, 0.895], [3.121, 3.296, 9.035], [0.573, 0.777, 7.674], [10.012, 9.44, 5.467], [3.612, 7.885, 2.297], [2.387, 0.675, 3.596], [0.359, 8.735, 2.66], [8.431, 7.042, 8.498], [7.743, 0.604, 7.253], [7.107, 8.505, 0.694], [2.486, 10.515, 10.705]]}}, "run_times": ["melt and quench on the learned potential PET-MAD-S 1.6, 6 runs (99 to 102 atoms): 3,690 to 4,218 s each on 4 vCPUs (Intel Xeon).", "r²SCAN+rVV10 relaxation in VASP, 6 runs (99 to 102 atoms): 274 to 794 s each on 16 vCPUs (AMD EPYC, Intel Xeon).", "r²SCAN response to a field in VASP, 4 runs (99 to 102 atoms): 1,577 to 2,587 s each on 16 vCPUs (AMD EPYC, Intel Xeon).", "r²SCAN+rVV10 force constants in VASP, 4 runs (99 to 102 atoms): 480 to 812 s each on 16 vCPUs (AMD EPYC, Intel Xeon).", "r²SCAN+rVV10 elastic constants in VASP, 6 runs (99 to 102 atoms): 748 to 1,606 s each on 16 vCPUs (AMD EPYC, Intel Xeon).", "HSE06 levels in VASP, 4 runs (99 to 102 atoms): 163 to 240 s each on 16 vCPUs (AMD EPYC, Intel Xeon).", "r²SCAN optical spectrum in VASP, 4 runs (99 to 102 atoms): 651 to 999 s each on 16 vCPUs (Intel Xeon)."]}